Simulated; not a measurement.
{"material": "amorphous SiO₂/largely crystalline HfO₂ with an oxide layer of 75% Mo and 25% Sc", "family": "dipole layers between amorphous silica and largely crystalline hafnia", "design": {"dopant": "Sc", "codopant": "Mo", "share": 75}, "added_cations_1e14_per_cm2": {"Mo": 5.44, "Sc": 1.81}, "method": "Learned potentials made this structure. NEP89 quenched the two films, and PET-MAD relaxed them, and then, with every mass set to 25 u, melted the middle of the stack at 5000 K, held it at 3200 K for 4.5 ps, cooled it to 1400 K in 9 ps and then to 100 K, and relaxed it. r²SCAN at 500 eV (PAW, Γ point, dipole correction) then relaxed it for up to 12 steps, towards 0.12 eV/Å. Atoms tagged 0 stayed where the potentials put them, and those tagged 2 moved as one body. The undoped stacks' and crystalline oxides' values were calculated beforehand in the DFT code, with the same PAW files. A threshold shift is the vacuum step of a blank, which is the same stack with a layer of HfO₂, less this stack's.", "check_against_measurements": "This method missed its check: for six elements, differences between mean shifts were 0.32 V off, where 0.25 was allowed and predicting no change gives 0.44. That supports a large change's direction, and not its size. The other quantities are unchecked. No measured shift was compared for Mo. Measured with Sc alone, in other stacks: −0.05 V for a whole film of its oxide, with fixed charge taken out (Adachi et al., ECS Transactions 11(4), 157, 2007).", "limits": "There is no silicon channel, gate metal or fixed charge, and the layer was put at the interface by hand. The potentials have no explicit long-range electrostatics. PET-MAD's energies favour large dipoles more than r²SCAN's do, so it probably exaggerates differences between layers. The slab's free faces can set its gap. The melt's height is fixed by an assumed volume for each oxide, which the added thickness mostly repeats.", "note": "This is one small glass. Its step scatters from glass to glass by 0.6 to 1.2 V, depending on the layer, so only the mean of many is a prediction. A state's shares are as the DFT code divides it among the atoms, and another division would give other shares.", "zero_of_the_shifts": "The blank only adds HfO₂ to HfO₂, which should shift nothing, yet its vacuum step lies 0.26 ± 0.05 V from that of the stack with no layer, for an unknown cause. So the zero of these shifts is unsure by about that much, and those from the blank were mostly more negative than the measured ones. This layer's mean shift is negative from the blank and positive from the stack with no layer, so the calculation doesn't show which way it moves a threshold.", "threshold_shift_of_all_cells_V": {"mean": -0.142, "standard_error": 0.07, "cells": 127, "mean_from_the_stack_with_no_layer": 0.121}, "r2SCAN": {"vacuum_step_hafnia_less_silica_eV": -2.409, "slab_gap_eV": 2.573, "highest_filled_state_shares": {"Si": 0.04, "O": 0.96, "Hf": 0.0, "Mo": 0.0, "Sc": 0.0}, "lowest_empty_state_shares": {"Si": 0.0, "O": 0.37, "Hf": 0.05, "Mo": 0.57, "Sc": 0.0}, "threshold_shift_V": 0.387, "largest_force_left_eV_per_angstrom": 0.086, "dopants": {"Mo": {"effective_coordination_number": 3.86, "oxygen_bond_angstrom": 1.773, "share_of_its_oxygens_on_Si": 0.04, "share_of_its_oxygens_on_Hf": 0.62}, "Sc": {"effective_coordination_number": 4.67, "oxygen_bond_angstrom": 2.017, "share_of_its_oxygens_on_Si": 0.3, "share_of_its_oxygens_on_Hf": 0.6}}, "Si_O_Si_bridges": 45, "oxygens_on_one_Si": 7, "O_O_bonds": 0}, "structure_from_the_learned_potentials": {"cell_angstrom": [10.5, 10.5, 31.0], "elements": "Si O Si O Si O Si Si O O O Si O Si O O O Si O O O O Si O Si O O O O Si O O O O O O Si Si Si Si Si O O O O O Si O O O O O O O O O Si O O O Si Si O O O Si O Si O O Si Si O O Hf Hf O O Hf O Hf O O O O Hf Hf O Hf O Hf O O Hf O O O O O Hf O Hf O O O O Hf O O O O Hf O O Hf O O Hf Hf O O Hf O Hf Hf O Hf O O O Hf O O O Hf O O O O O O Hf Hf O Mo O O O Mo O O O Mo O O Mo Mo O O O O O Sc O O Mo Sc O O O O O O", "tags": "01010000111111011111110110011001001011101000011110000010000101001101001012122112212112211222111221112121111122121111221112221212122122122212122211111111111111111111111111111", "positions_angstrom": [[3.743, 9.258, 7.588], [4.841, 4.662, 10.621], [0.996, 9.025, 6.746], [3.99, 2.436, 11.563], [5.669, 6.847, 7.754], [3.729, 0.395, 7.801], [1.188, 6.043, 6.427], [9.689, 3.949, 6.195], [8.653, 9.164, 13.07], [2.558, 8.516, 12.431], [9.269, 1.297, 12.864], [8.725, 1.197, 9.646], [1.24, 7.632, 10.541], [1.496, 4.252, 10.911], [6.398, 7.084, 9.179], [8.338, 6.614, 13.745], [7.819, 6.361, 17.608], [4.13, 6.777, 13.812], [0.081, 4.517, 10.241], [8.986, 10.431, 10.648], [4.936, 6.64, 12.405], [1.37, 2.989, 11.956], [3.985, 4.706, 6.548], [6.818, 1.926, 12.361], [2.673, 2.291, 12.585], [5.349, 4.508, 5.622], [6.988, 3.467, 7.456], [8.73, 2.507, 10.595], [4.593, 1.484, 18.13], [10.188, 5.199, 8.861], [9.614, 4.097, 7.823], [0.423, 9.932, 12.522], [8.946, 6.193, 9.145], [3.477, 3.138, 6.786], [2.029, 5.569, 11.625], [4.702, 2.614, 8.868], [5.721, 5.322, 11.814], [8.991, 7.617, 12.658], [4.076, 3.346, 10.153], [4.295, 1.884, 7.484], [8.336, 2.433, 12.177], [2.595, 9.152, 6.438], [4.532, 5.652, 7.798], [8.241, 4.316, 5.49], [0.747, 9.041, 8.357], [2.548, 3.727, 9.785], [1.614, 7.113, 12.134], [8.373, 7.652, 11.145], [0.069, 7.149, 12.73], [8.18, 1.117, 6.452], [0.695, 7.567, 6.079], [9.844, 1.242, 8.461], [0.072, 10.287, 6.258], [0.232, 5.026, 5.609], [1.939, 10.214, 10.475], [2.716, 5.594, 6.023], [6.854, 4.629, 6.304], [5.634, 1.477, 6.671], [7.288, 1.22, 8.862], [5.927, 4.399, 13.096], [9.772, 1.103, 6.81], [9.408, 10.338, 12.241], [5.046, 8.304, 7.251], [3.22, 8.6, 8.981], [7.141, 5.506, 11.085], [7.71, 6.633, 10.08], [6.85, 6.189, 6.814], [1.745, 8.832, 9.612], [0.929, 5.877, 8.038], [10.278, 2.436, 6.011], [1.944, 9.968, 12.08], [7.044, 1.832, 7.366], [6.774, 8.861, 18.836], [2.95, 3.094, 23.497], [8.385, 8.358, 17.906], [1.701, 6.586, 25.084], [5.804, 4.841, 25.508], [4.356, 5.649, 14.944], [5.107, 1.517, 20.104], [0.555, 4.837, 25.51], [1.702, 3.089, 25.084], [3.897, 1.345, 21.777], [8.2, 3.088, 23.498], [3.814, 3.241, 19.864], [3.183, 3.107, 13.892], [9.613, 8.337, 23.98], [6.952, 3.089, 25.084], [4.063, 6.58, 19.83], [9.129, 4.926, 14.377], [0.557, 8.337, 25.504], [4.364, 8.341, 23.979], [5.479, 10.09, 23.694], [2.19, 6.136, 16.686], [5.138, 4.823, 20.011], [9.253, 1.323, 21.912], [0.557, 1.339, 25.507], [8.198, 6.592, 23.497], [1.28, 2.043, 20.682], [0.792, 1.303, 17.927], [5.457, 8.148, 20.128], [2.998, 4.842, 25.456], [8.245, 6.708, 21.309], [0.227, 6.585, 23.694], [0.536, 4.794, 14.737], [1.683, 8.257, 21.707], [9.473, 8.367, 21.887], [8.193, 10.091, 21.373], [6.281, 3.276, 20.767], [0.229, 3.089, 23.693], [2.948, 10.088, 23.496], [4.118, 4.892, 21.862], [9.614, 4.837, 23.981], [6.529, 6.246, 20.42], [6.94, 8.476, 21.492], [2.592, 3.308, 21.456], [4.62, 8.215, 14.491], [8.249, 1.342, 25.455], [1.7, 10.087, 25.081], [2.95, 9.895, 21.399], [1.542, 4.934, 21.372], [5.717, 10.393, 16.204], [9.614, 1.34, 23.98], [5.806, 1.339, 25.509], [6.95, 6.59, 25.083], [8.26, 3.034, 21.153], [2.999, 8.339, 25.454], [2.689, 6.544, 21.366], [2.998, 1.341, 25.449], [4.584, 8.035, 17.43], [8.246, 4.84, 25.452], [4.364, 4.84, 23.98], [6.896, 0.873, 20.677], [8.249, 8.34, 25.456], [8.198, 10.091, 23.498], [2.497, 4.808, 15.048], [5.478, 3.09, 23.695], [2.949, 6.59, 23.497], [5.807, 8.342, 25.507], [8.171, 4.275, 16.022], [0.225, 10.088, 23.694], [5.443, 2.261, 15.495], [4.366, 1.339, 23.978], [6.952, 10.089, 25.085], [5.478, 6.591, 23.693], [5.446, 8.612, 16.077], [8.04, 1.686, 15.083], [10.424, 5.059, 17.835], [9.336, 2.221, 19.57], [0.862, 6.465, 17.796], [3.02, 0.708, 15.894], [1.463, 6.935, 19.464], [2.952, 3.45, 16.588], [7.294, 1.089, 16.454], [10.374, 7.864, 17.233], [7.302, 2.355, 17.663], [7.534, 4.638, 17.707], [0.226, 1.108, 19.49], [2.644, 0.707, 12.867], [4.45, 10.003, 20.027], [7.108, 8.089, 16.115], [9.006, 4.832, 21.776], [8.206, 4.311, 19.288], [0.279, 8.464, 20.292], [1.486, 10.111, 20.024], [8.382, 10.284, 17.031], [3.945, 1.966, 16.522], [5.409, 2.646, 13.421], [2.496, 6.554, 13.697], [4.18, 8.262, 21.851], [5.762, 4.578, 18.018], [8.755, 3.806, 12.891], [9.466, 10.018, 19.67], [9.145, 7.331, 19.597]]}, "structure_after_r2SCAN": {"cell_angstrom": [10.5, 10.5, 31.0], "elements": "Si O Si O Si O Si Si O O O Si O Si O O O Si O O O O Si O Si O O O O Si O O O O O O Si Si Si Si Si O O O O O Si O O O O O O O O O Si O O O Si Si O O O Si O Si O O Si Si O O Hf Hf O O Hf O Hf O O O O Hf Hf O Hf O Hf O O Hf O O O O O Hf O Hf O O O O Hf O O O O Hf O O Hf O O Hf Hf O O Hf O Hf Hf O Hf O O O Hf O O O Hf O O O O O O Hf Hf O Mo O O O Mo O O O Mo O O Mo Mo O O O O O Sc O O Mo Sc O O O O O O", "tags": "01010000111111011111110110011001001011101000011110000010000101001101001012122112212112211222111221112121111122121111221112221212122122122212122211111111111111111111111111111", "positions_angstrom": [[3.743, 9.258, 7.588], [4.854, 4.675, 10.624], [0.996, 9.025, 6.746], [3.974, 2.5, 11.596], [5.669, 6.847, 7.754], [3.729, 0.395, 7.801], [1.188, 6.043, 6.427], [9.689, 3.949, 6.195], [8.641, 9.194, 13.07], [2.527, 8.545, 12.434], [9.224, 1.326, 12.884], [8.723, 1.216, 9.643], [1.232, 7.647, 10.536], [1.497, 4.277, 10.909], [6.398, 7.084, 9.179], [8.307, 6.649, 13.731], [7.546, 6.495, 17.732], [4.065, 6.813, 13.819], [0.08, 4.526, 10.245], [8.987, 10.461, 10.659], [4.882, 6.657, 12.421], [1.356, 3.017, 11.956], [3.985, 4.706, 6.548], [6.789, 1.968, 12.366], [2.647, 2.333, 12.613], [5.349, 4.508, 5.622], [6.988, 3.467, 7.456], [8.715, 2.527, 10.595], [4.519, 1.609, 18.13], [10.188, 5.199, 8.861], [9.614, 4.097, 7.823], [0.417, 10.002, 12.537], [8.946, 6.193, 9.145], [3.477, 3.138, 6.786], [2.015, 5.591, 11.638], [4.702, 2.614, 8.868], [5.702, 5.359, 11.825], [8.97, 7.652, 12.646], [4.079, 3.367, 10.149], [4.295, 1.884, 7.484], [8.311, 2.461, 12.174], [2.595, 9.152, 6.438], [4.532, 5.652, 7.798], [8.241, 4.316, 5.49], [0.747, 9.041, 8.357], [2.554, 3.754, 9.788], [1.583, 7.142, 12.126], [8.365, 7.683, 11.131], [0.042, 7.191, 12.719], [8.18, 1.117, 6.452], [0.695, 7.567, 6.079], [9.844, 1.242, 8.461], [0.072, 10.287, 6.258], [0.232, 5.026, 5.609], [1.932, 10.225, 10.475], [2.716, 5.594, 6.023], [6.854, 4.629, 6.304], [5.634, 1.477, 6.671], [7.288, 1.22, 8.862], [5.902, 4.453, 13.128], [9.772, 1.103, 6.81], [9.394, 10.374, 12.25], [5.046, 8.304, 7.251], [3.22, 8.6, 8.981], [7.128, 5.55, 11.112], [7.711, 6.647, 10.076], [6.85, 6.189, 6.814], [1.746, 8.841, 9.608], [0.929, 5.877, 8.038], [10.278, 2.436, 6.011], [1.933, 10.004, 12.081], [7.044, 1.832, 7.366], [6.555, 8.983, 18.946], [2.595, 3.193, 23.538], [8.143, 8.498, 17.973], [1.346, 6.685, 25.124], [5.45, 4.94, 25.548], [4.267, 5.714, 14.985], [4.812, 1.624, 20.149], [0.2, 4.936, 25.55], [1.347, 3.188, 25.124], [3.564, 1.451, 21.818], [7.844, 3.187, 23.538], [3.52, 3.326, 19.886], [3.121, 3.148, 13.94], [9.258, 8.435, 24.02], [6.596, 3.188, 25.125], [3.777, 6.69, 19.84], [9.02, 4.951, 14.403], [0.202, 8.436, 25.544], [4.009, 8.44, 24.02], [5.124, 10.189, 23.734], [1.976, 6.216, 16.709], [4.835, 4.928, 20.01], [8.95, 1.408, 21.949], [0.202, 1.438, 25.547], [7.844, 6.691, 23.538], [0.953, 2.192, 20.681], [0.468, 1.367, 17.953], [5.172, 8.256, 20.173], [2.643, 4.941, 25.496], [7.938, 6.797, 21.346], [-0.128, 6.684, 23.734], [0.433, 4.841, 14.757], [1.383, 8.35, 21.752], [9.159, 8.476, 21.936], [7.884, 10.182, 21.401], [5.971, 3.392, 20.796], [-0.126, 3.188, 23.734], [2.593, 10.187, 23.536], [3.81, 4.996, 21.884], [9.259, 4.936, 24.021], [6.217, 6.344, 20.475], [6.624, 8.572, 21.557], [2.291, 3.409, 21.479], [4.52, 8.282, 14.458], [7.894, 1.441, 25.496], [1.345, 10.186, 25.121], [2.646, 9.997, 21.435], [1.247, 5.038, 21.4], [5.609, 10.52, 16.097], [9.259, 1.438, 24.02], [5.451, 1.438, 25.55], [6.595, 6.689, 25.123], [7.942, 3.123, 21.168], [2.644, 8.438, 25.495], [2.394, 6.644, 21.386], [2.643, 1.44, 25.489], [4.42, 8.242, 17.418], [7.89, 4.939, 25.493], [4.009, 4.939, 24.021], [6.6, 1.011, 20.754], [7.894, 8.438, 25.496], [7.843, 10.189, 23.539], [2.385, 4.894, 15.078], [5.123, 3.188, 23.736], [2.594, 6.688, 23.538], [5.452, 8.441, 25.547], [8.002, 4.471, 16.08], [-0.13, 10.187, 23.734], [5.391, 2.378, 15.495], [4.011, 1.438, 24.018], [6.597, 10.188, 25.125], [5.123, 6.69, 23.733], [5.3, 8.742, 16.047], [8.037, 1.86, 15.136], [10.199, 5.153, 17.87], [8.985, 2.262, 19.582], [0.636, 6.56, 17.813], [2.922, 0.823, 15.93], [1.197, 7.036, 19.496], [2.856, 3.541, 16.63], [7.158, 1.272, 16.435], [10.121, 7.946, 17.28], [7.17, 2.525, 17.654], [7.318, 4.764, 17.76], [-0.088, 1.206, 19.523], [2.646, 0.743, 12.864], [4.149, 10.116, 20.07], [6.95, 8.198, 16.158], [8.68, 4.922, 21.841], [7.977, 4.423, 19.357], [-0.013, 8.552, 20.344], [1.175, 10.23, 20.092], [8.144, 10.424, 17.092], [3.87, 2.083, 16.514], [5.369, 2.694, 13.396], [2.427, 6.592, 13.703], [3.87, 8.36, 21.884], [5.54, 4.662, 18.057], [8.713, 3.834, 12.899], [9.173, 10.092, 19.703], [8.866, 7.428, 19.67]]}, "run_times": ["melt and quench of 2 cells with the learned potential PET-MAD, 64 runs (173 atoms): 3,276 to 6,754 s each on 4 vCPUs (AMD EPYC).", "r²SCAN relaxation, 128 runs (173 atoms): 110 to 1,056 s each on 16 vCPUs (AMD EPYC, Intel Xeon).", "HSE06 single point, 4 runs (173 atoms): 512 to 878 s each on 16 vCPUs (AMD EPYC, Intel Xeon)."]}